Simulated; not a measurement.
{"formula": "CaMg(CO3)2", "space_group": "R-3", "property": "the electronic and static permittivities, Born charges and optical vibrations at Γ", "method": {"name": "the dielectric response, starting from the crystal as relaxed in revPBE", "program": "our DFT code", "run_in": "revPBE", "as_run": ["Our DFT code calculated the response to a field and the vibrations at Γ by perturbation theory in revPBE, for the relaxed crystal."], "by_quantity": ["birefringence: revPBE, of the electrons alone, at long wavelengths; in size", "refractive index: revPBE, of the electrons alone, at long wavelengths"], "in_general": "Perturbation theory gives the electronic permittivity and, except in most magnets, the Born charges. Where it can't take the ground state's functional, another stands in. Harmonic vibrations give the ions' part. Against measurements, r²SCAN's electronic permittivity was typically 5% off (HSE06's 2%), at worst 31% high or 66% low, and the top frequency 3%. Across 120 crystals, r²SCAN's static permittivity was typically 4% off below 20, and 21% above. Our DFT code gives the electrons' response and force constants. A repeat uses VASP. Our own scripts take slopes where runs give only forces or Berry phases, impose symmetry and sum rules, find the modes, and apply Gonze and Lee's formulas."}, "notes": ["Our DFT code calculated the response to a field and the vibrations at Γ by perturbation theory in revPBE, for the relaxed crystal."], "values": {"electronic_permittivity": 2.7, "static_permittivity": 8.5, "refractive_index": 1.644, "birefringence": 0.186, "lowest_optical_vibration_at_Γ_in_cm⁻¹": 151, "highest_vibration_at_Γ_without_the_longitudinal_shift_in_cm⁻¹": 1387, "highest_vibration_at_Γ_with_the_longitudinal_shift_in_cm⁻¹": 1513}, "structure": {"cell": {"a": 4.895, "c": 16.525}, "sites": [["Ca", "3a", 0, 0, 0], ["Mg", "3b", 0, 0, 0.5], ["C", "6c", 0, 0, 0.2428], ["O", "18f", 0.0323, 0.28, 0.2438]], "relaxed_in": "revPBE", "starting_structure": "a measured one from the Crystallography Open Database"}, "notes_on_the_results": {"notes": ["Electronic permittivity ε∞, with the ions held: 2.90 in the plane of a and b and 2.30 along c, with a mean of 2.70. Well below the gap and above the vibrations, the mean gives a refractive index of 1.644, and the birefringence is 0.186, with the lower index for a field along c.", "Born charges in e, as means over directions: Ca +2.48, Mg +2.31, C +2.15 (principal values +0.30, +3.07 and +3.07), O −1.51 (principal values −2.49, −1.26 and −0.79).", "Static permittivity, with the ions free and the cell held: 9.15 in the plane of a and b and 7.14 along c, with a mean of 8.48. Of the 5.78 that the ions add to the mean, 1.73 comes from the vibration at 297 cm⁻¹ (kinetic energy 65% Mg and 30% O), 1.64 from that at 151 cm⁻¹ (52% O and 45% Ca) and 1.02 from that at 155 cm⁻¹ (63% O and 30% Ca). The polar vibrations' mean frequency, weighted by what each adds and taken over inverse squares, is 197 cm⁻¹.", "Optical vibrations at Γ, without the longitudinal shift, run from 151 to 1387 cm⁻¹, and number 27. The lowest one's kinetic energy is 52% O and 45% Ca, and the highest one's 74% C and 26% O. With the field that a long polar wave brings, the highest frequency in any direction is 1513 cm⁻¹."]}, "run_times": {"this_calculation": ["Our DFT code, revPBE DFPT Γ-point phonons, permittivity and Born charges with their ground state (10 atoms, 81 k-points): 28 s on 16 vCPUs (AMD EPYC)."]}}